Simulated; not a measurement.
{"formula": "BiInF6", "space_group": "R-3", "property": "elastic stiffness", "method": {"name": "r²SCAN, from the stresses under strains of about 1% with the atoms relaxed, at 0 K", "program": "dft", "known_error": "In our tests of r²SCAN on semiconductors and insulators without moments, the bulk modulus was typically 6% from the measured one (167 crystals), and the shear modulus 4%, mostly too high (57)."}, "notes": ["The constants are the independent ones, in Voigt's notation, with x along a and y in the plane of a and b.", "The first three moduli are a polycrystal's, as Hill's means of Reuss's and Voigt's bounds, and they give the sound speeds and the Debye temperature. The hydrostatic bulk modulus is a single crystal's, in the limit of zero pressure. The minimum conductivity is Cahill's estimate of what vibrations alone would carry in the same solid fully disordered, at high temperature, and isn't the crystal's.", "An elastically stable crystal can still have unstable vibrations.", "The values leave out spin–orbit coupling.", "The remaining notes are on the crystal's structure and ground state.", "Without spin–orbit coupling, the gap in r²SCAN of a compound of Pb, Bi or Po can be far wider than the real one, as it is in PbTe and Bi₂Te₃.", "With spin–orbit coupling a gap in r²SCAN is usually too narrow, so it needn't be nearer the real one than the gap without."], "caution": "Some of these results are doubtful; see the notes after them.", "structure": {"cell": {"a": 5.523, "c": 15.387}, "sites": [["Bi", "3a", 0, 0, 0], ["In", "3b", 0, 0, 0.5], ["F", "18f", 0.0174, 0.3759, 0.2464]], "relaxed_in": "r²SCAN", "starting_structure": "a calculated one from the Alexandria database"}, "values": {"bulk_modulus_GPa": 10.7, "shear_modulus_GPa": 13.4, "young_modulus_GPa": 28.4, "poisson_ratio": 0.06, "elastically_stable": true, "elastic_constants_GPa": {"C11": 22.7, "C12": -6.9, "C13": 14.4, "C33": 47.6, "C44": 28.7, "C14": -13.1, "C15": -4.8}, "density_g_per_cm3": 5.37, "hydrostatic_bulk_modulus_GPa": 6.2, "bulk_modulus_bounds_GPa": [6.2, 15.2], "shear_modulus_bounds_GPa": [7.7, 19.2], "universal_anisotropy_index": 8.9, "bulk_over_shear_modulus": 0.8, "young_moduli_along_x_y_z_GPa": [9.8, 9.8, 21.4], "linear_compressibilities_along_x_y_z_per_TPa": [98.4, 98.4, -38.5], "longitudinal_sound_speed_km_per_s": 2.31, "transverse_sound_speed_km_per_s": 1.58, "mean_sound_speed_km_per_s": 1.72, "debye_temperature_K": 200, "minimum_lattice_thermal_conductivity_W_per_m_K": 0.46}, "ground_state": {"method": "r²SCAN", "program": "dft", "energy_above_hull_meV_per_atom": 52, "magnetic_order": "none"}, "notes_on_the_results": {"notes": ["The crystal is so anisotropic that its polycrystal's moduli are only a rough guide."]}, "run_times": {"this_property": ["r²SCAN relaxation in a fixed cell for the elastic constants, 4 runs (8 atoms, 162 k-points): from 9 s (4 steps) to 12 s (5 steps) on 16 vCPUs (AMD EPYC), summing to 42 s.", "r²SCAN relaxation in a fixed cell for the elastic constants (8 atoms, 162 k-points, 1 step): 7 s on 4 vCPUs (AMD EPYC).", "Together these used 12 vCPU-minutes."]}}